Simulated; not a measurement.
{"formula": "TlCaBiCl6", "space_group": "P-31c", "property": "relaxed structure and formation energy", "method": {"name": "r²SCAN+rVV10", "program": "dft"}, "notes": ["A learned potential took the relaxation's first steps, and DFT finished it. No distortion of lower symmetry was looked for, except any that an order of spins or orbitals brings, so the crystal may be unstable against one.", "The values with spin–orbit coupling rest on a further run, with no atom moved. All the others leave it out. In our tests on four compounds of Pb, formation energies lay 0.12 eV per atom below measured enthalpies on average without the coupling, and 0.03 below with it.", "The hull is built from a list of measured and predicted phases of these elements, in the same method. Most of those were relaxed by a learned potential and then loosely by DFT, which in a few left the potential's cell as it was.", "Without spin–orbit coupling, which lowers free atoms of Tl, Pb, Bi and Po, the cohesive energy is too high.", "The formation energy is relative to hcp Tl, fcc Ca, rhombohedral Bi and Cl₂ molecules.", "Our list of phases has no other structure of this formula, so none was compared.", "Without spin–orbit coupling, the gap in r²SCAN+rVV10 of a compound of Pb, Bi or Po can be far wider than the real one, as it is in PbTe and Bi₂Te₃.", "With spin–orbit coupling a gap in r²SCAN+rVV10 is usually too narrow, so it needn't be nearer the real one than the gap without."], "values": {"formation_energy_eV_per_atom": -1.744, "energy_above_hull_meV_per_atom": 33, "cohesive_energy_eV_per_atom": 3.41, "band_gap_eV": 3.91, "gap_is_direct": false, "least_direct_gap_eV": 3.95, "density_g_per_cm3": 3.85, "volume_Å3_per_atom": 31.88, "magnetic_order": "none", "formation_energy_with_spin_orbit_eV_per_atom": -1.674, "band_gap_with_spin_orbit_eV": 2.75, "least_direct_gap_with_spin_orbit_eV": 2.75, "dimensions_of_bonding": 3, "is_polar": false, "nearest_neighbours_Å": {"Bi–Cl": 2.72, "Ca–Cl": 2.73, "Tl–Cl": 3.16}, "neighbours": {"Tl": "6 Cl at 3.16 Å [TlCl₆ octahedron]", "Ca": "6 Cl at 2.73 Å [CaCl₆ octahedron, angles 82 to 96°]", "Bi": "6 Cl at 2.72 Å [BiCl₆ octahedron, angles 82 to 96°]", "Cl": "1 Bi at 2.72 Å, 1 Ca at 2.73 Å and 1 Tl at 3.16 Å"}, "lowest_mixture_of_other_formulas": [{"formula": "Tl2BiCl5", "space_group": "Pnma", "share_of_atoms": 0.444, "formation_energy_eV_per_atom": -1.276, "structure_is_from": "Alexandria"}, {"formula": "CaCl2", "space_group": "Pbca", "share_of_atoms": 0.333, "formation_energy_eV_per_atom": -2.808, "structure_is_by_analogy": true}, {"formula": "BiCl3", "space_group": "Cmc2_1", "share_of_atoms": 0.222, "formation_energy_eV_per_atom": -1.23, "structure_is_from": "our own calculations"}], "energy_above_that_mixture_meV_per_atom": 33}, "structure": {"cell": {"a": 7.118, "c": 13.081}, "sites": [["Tl", "2b", 0, 0, 0], ["Ca", "2c", "1/3", "2/3", 0.25], ["Bi", "2d", "2/3", "1/3", 0.25], ["Cl", "12i", 0.0012, 0.3726, 0.6321]], "relaxed_in": "r²SCAN+rVV10", "before_relaxation": {"source": "a calculated one from the Alexandria database", "space_group": "P-31c", "cell": {"a": 7.196, "c": 13.855}, "sites": [["Tl", "2b", 0, 0, 0], ["Ca", "2c", "1/3", "2/3", 0.25], ["Bi", "2d", "2/3", "1/3", 0.25], ["Cl", "12i", 0.0023, 0.3701, 0.6387]]}}, "notes_on_the_results": {"notes": ["Through its 6 Cl, Tl shares corners with 6 Ca and 6 Bi. Through its 6 Cl, Ca shares edges with 3 Bi, and corners with 6 Tl. Through its 6 Cl, Bi shares edges with 3 Ca, and corners with 6 Tl.", "The CaCl₂ in the mixture lies 10 meV per atom below a measured form, which is in space group Pnnm (COD 1011280).", "No moments survive from a start with parallel spins.", "The band gap is indirect, from Γ to a point near k = (0.54, −0.26, 0.18). The least direct gap lies at Γ. Here k is in the reciprocal axes of the conventional cell."], "on_the_method": {"known_error": "On compounds with a large volume per atom in our tests, it missed measured formation enthalpies by 0.06 eV per atom and volumes by 1.7% on average. Its competing phases and elements may have used any of our builds. Put on one zero, their energies agreed within 0.13 meV per atom in nine of ten, but about one magnetic run in fifty ended in another state."}}, "run_times": {"relaxation_and_ground_state": ["The learned potential PET-MAD, first guess at the structure, which DFT may not use (18 atoms): 9 s on 4 vCPUs (AMD EPYC).", "r²SCAN+rVV10 single point (18 atoms, 32 k-points, spin-polarised): 12 s on 16 vCPUs (Intel Xeon).", "r²SCAN+rVV10 single point (18 atoms, 12 k-points): 13 s on 4 vCPUs (Intel Xeon).", "r²SCAN+rVV10 relaxation, 3 runs (18 atoms): from 8 s (75 k-points, 2 steps) to 16 s (32 k-points, 8 steps) on 16 vCPUs (Intel Xeon), summing to 33 s.", "r²SCAN+rVV10 single point with band energies, 3 runs (18 atoms, 32 k-points): from 9 s (bands at 21 k-points) to 12 s (bands at 24 k-points) on 16 vCPUs (Intel Xeon), summing to 33 s.", "r²SCAN+rVV10+SOC single point with band energies, 2 runs (18 atoms, 12 k-points): 18 s (bands at 9 k-points) and 24 s (with a search for the band edges over many further k-points) on 16 vCPUs (Intel Xeon).", "Together these used 33 vCPU-minutes."]}}